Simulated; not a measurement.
{"fragment": "Sc(acac)3", "formula": "ScC15H21O6", "covered_by": "acac*, 3 in the cell, or 1.5 a nm²", "abbreviations": {"acac": "acetylacetonate, C5H7O2"}, "face": "Al₃Sc(111)", "about": "Part of a network of reactions for the thermal atomic layer deposition of Al3Sc on itself. The slab was cut from the crystal at rev-vdW-DF2's lattice (a = 4.094 Å), and is 7.3 Å thick, with its lowest 50% of atoms held and Al and Sc outermost. In rev-vdW-DF2 it had the lowest surface energy of 9 endings of 5 low-index faces that aren't polar, each in its smallest cell, at chemical potentials midway between those of the film's equilibria with its two neighbouring solids. In rev-vdW-DF2's tests of this slab with Cl, CO and an adatom, a finer k-mesh than the energies' moved an energy of adsorption by up to 0.03 eV (2.3%), a wider cell (where the site was the same) by 0.04 eV (2.8%), and more held layers by 0.11 eV (7.6%), where the percentages are of those energies' mean size.", "method": "Plane-wave PAW DFT in our DFT code. rev-vdW-DF2 made the structures and vibrations, from starts that learned potentials proposed, and r²SCAN+rVV10, optB88-vdW and RPBE are single points on those structures. optB88-vdW is close kin to rev-vdW-DF2, so their agreement shows little. RPBE has no dispersion, so it binds large fragments too weakly, to the slab and to each other. A star marks what is adsorbed. Energies are electronic, with no zero-point energy unless they say so. PET-MAD ran with D3 dispersion. The slab is Al84Sc28, with its lowest 56 atoms held, in a cell of 2.03 nm² by 30 Å, with a dipole correction. Its k-mesh is 2×2 shifted for structures and 2×2 shifted for energies, which are extrapolated from a Gaussian smearing of 0.2 eV. Each energy had a search for lower electronic states. rev-vdW-DF2's also tested for a magnet, and the other methods have spin only where it found one. In a bond or a structure the slab's atoms are marked (s) and the layer's (l), and z is from the slab's highest atom under the layer alone. Atoms count as bonded within 1.22 times the sum of their covalent radii plus 0.1 Å, and hollows of different stacking aren't told apart. Wavenumbers are with the slab held still, so by the reduced mass the stretch of a bond to one of its atoms is too low, by up to about half where that atom is much the lighter. The layer is held still too, so the stretch of a heavy atom's bond to one of its light atoms can be several times too low. The layer's copies are spectators, and whatever the equation names is added to them. Every structure has that same count, which stay whole on the slab but are arranged anew, and its energy is taken against the layer alone, as its own search arranged it, which needn't be the lowest way. What is added can squeeze the spectators into the rest of a small cell, which can cost more than on a wide face at this coverage. Only a metal atom that is added, bare or in a complex, may bond to spectators, and not if one of its ligands is their like. Any other bond to one counts as another species, and so as another step. Whether such a layer would form, or last at a process's temperature, isn't tested here.", "the_layer_alone_in_rev-vdW-DF2": {"copies_by_their_bonds": {"C to 1 Al; O to 1 Al and 1 Sc (×2)": 2, "C to 1 Al; O to 1 Al and 1 Sc; O to 2 Al and 1 Sc": 1}}, "known_errors": ["Against 9 binding energies of H, O and small molecules on Ru, Rh and Ir, derived from measurements, the mean absolute error was 0.33 eV (29% of the mean size) in rev-vdW-DF2, 0.49 (43%) in r²SCAN+rVV10, 0.33 (29%) in optB88-vdW and 0.29 (25%) in RPBE. In rev-vdW-DF2, all of them were too strong. RPBE's error is mostly that of NH₃ and two alkanes, which it binds too weakly or not at all. In rev-vdW-DF2, 7 differences between them of over 0.2 eV (0.61 on average) were 25% off, and 100% had the right sign. So rev-vdW-DF2 missed our pass mark (0.2 eV and 25%, with differences under 50% off and 85% right in sign). Trends between faces are barely tested. No measured case had a halogen, a precursor or a large ligand, or was on Mo or a compound.", "In all 26 whole reactions that were checked against tabulated enthalpies (of metal halides, carbonyls and RuO₄), all four methods put the way from the gaseous precursor to the film too far uphill, by a mean 1.6 to 1.9 eV a molecule (47% to 57% of the mean size). Their spread doesn't show this error, and how it's shared among the steps is unknown.", "That check is of clean faces. Among spectators only two values were checked, water's binding among O on Ru and CO's barrier to burning among O on Rh (with 0.44 of a layer, against the measured 0.5), and the mean absolute error was 0.18 eV (20% of the mean size) in rev-vdW-DF2, 0.33 (37%) in r²SCAN+rVV10, 0.18 (21%) in optB88-vdW and 0.27 (30%) in RPBE. These are too few for a pass.", "A lower arrangement may exist. A fragment that is no step's reactant has seldom had such a start.", "Of 161 random states and tops on covered faces, a search twice as long from another seed found one lower by over 0.1 eV for 29 (18%), by 1.12 eV at most, and only a higher one for 25. It found one for 1 of the 2 that had none.", "In 14 random cases with no spin in the narrower cells, VASP's r²SCAN+rVV10 gave the saddles' heights over their two ends within 0.008 eV of this program's on average (1.0% of their mean size), and 0.04 eV at worst."], "search": "The learned potential PET-MAD relaxed 56 starts, and then 32 changes to the lowest. The starts brought the free molecule down onto the layer or into a hole in it, or took its poses from the clean face, so a lower form may lie behind a barrier. Another learned potential relaxed the lowest again. DFT relaxed 5 of the proposed structures.", "reaction": "Sc(acac)3(g) → Sc(acac)3*", "its_energy_eV": {"covered": {"rev-vdW-DF2": -2.43, "r²SCAN+rVV10": -2.5, "optB88-vdW": -2.75, "RPBE": 1.68, "range": "4.43 eV, 189% of their mean size (0.32 eV without RPBE)", "signs": "differ, but only by RPBE's"}, "clean": {"rev-vdW-DF2": -2.92, "r²SCAN+rVV10": -3.1, "optB88-vdW": -3.14, "RPBE": 0.71}}, "rise_from_the_clean_face_eV": {"rev-vdW-DF2": 0.49, "r²SCAN+rVV10": 0.6, "optB88-vdW": 0.39, "RPBE": 0.96, "range": "0.57 eV, 93% of their mean size (0.21 eV without RPBE)", "signs": "agree"}, "entrance": "PET-MAD pressed the molecule through the layer onto the slab and lifted it off in several ways, and DFT relaxed only the highest point of the lowest one or two, with the height of its centre held and springs that keep its bonds from stretching far, which can raise it. A point whose layer then moved by over 0.8 Å is passed over, so the easiest way in may be lower. It lay 5.4 Å from the slab, and at -0.19 eV against the free molecule in rev-vdW-DF2. So no clear barrier over the gas was seen, but the potential may hide one further in. The layer moved by up to 0.3 Å in that relaxation, so a point further in may lie higher.", "in_rev-vdW-DF2": {"bonded": "Sc to 3 Al; C to 1 Sc (×3); O to 1 Al (×2); C to 1 Al; O to 1 Al and 1 Sc; O to 1 Sc", "bonded_on_the_clean_face": "Sc to 3 Al; C to 1 Sc (×2); O to 1 Al (×2); C to 1 Al and 1 Sc; C to 1 Al; O to 1 Al and 1 Sc; O to 1 Sc", "bonds_to_the_slab_Å": {"Sc1–Al(s)": [3.08, 3.18, 3.4], "C20–Sc(s)": [2.78], "O21–Al(s)": [1.91], "C22–Sc(s)": [2.43], "C24–Sc(s)": [2.54], "O29–Al(s)": [1.87], "C34–Al(s)": [2.17], "O35–Al(s)": [1.94], "O35–Sc(s)": [2.27], "O43–Sc(s)": [2.29]}, "own_bonds_Å": {"C2–C6": 1.5, "Sc1–O7": 2.1, "C6–O7": 1.28, "C6–C8": 1.4, "C8–C10": 1.4, "C10–C11": 1.5, "Sc1–O15": 2.1, "C10–O15": 1.28, "C16–C20": 1.5, "Sc1–O21": 2.19, "C20–O21": 1.39, "C20–C22": 1.39, "C22–C24": 1.45, "C24–C25": 1.52, "Sc1–O29": 2.11, "C24–O29": 1.43, "C30–C34": 1.52, "Sc1–O35": 2.25, "C34–O35": 1.48, "C34–C36": 1.47, "C36–C38": 1.37, "C38–C39": 1.5, "Sc1–O43": 2.13, "C38–O43": 1.37}, "bader_charge_e": -3.18, "bader_charges_e": {"Sc1": 2.02, "C2": 0.01, "C6": 0.77, "O7": -1.18, "C8": -0.07, "C10": 0.77, "C11": 0.01, "O15": -1.18, "C16": 0.03, "C20": 0.39, "O21": -1.33, "C22": -0.17, "C24": 0.11, "C25": 0.02, "O29": -1.32, "C30": 0.01, "C34": -0.11, "O35": -1.32, "C36": -0.1, "C38": 0.45, "C39": 0.03, "O43": -1.23}, "work_function_eV": {"the_layer_alone": 3.66, "with_it": 2.81}, "to_the_nearest_spectators_Å": ["H28–H(l) 1.99", "H19–H(l) 2.21", "H18–H(l) 2.38"], "structure_Å": "Sc1 0.00 0.00 2.31; C2 2.23 -0.22 6.15; H3 2.69 0.78 6.09; H4 2.00 -0.45 7.20; H5 2.97 -0.93 5.76; C6 1.01 -0.25 5.27; O7 1.20 -0.02 4.03; C8 -0.26 -0.52 5.82; H9 -0.33 -0.73 6.89; C10 -1.43 -0.50 5.05; C11 -2.77 -0.77 5.69; H12 -3.42 0.12 5.56; H13 -2.69 -1.01 6.75; H14 -3.27 -1.59 5.15; O15 -1.45 -0.25 3.80; C16 -1.38 -3.85 2.81; H17 -1.61 -3.33 3.76; H18 -0.96 -4.84 3.04; H19 -2.34 -3.99 2.28; C20 -0.42 -3.02 2.02; O21 -0.95 -1.82 1.57; C22 0.95 -3.24 2.11; H23 1.26 -4.18 2.58; C24 2.02 -2.37 1.67; C25 3.22 -2.37 2.60; H26 3.65 -3.38 2.68; H27 2.92 -2.02 3.60; H28 3.99 -1.69 2.22; O29 1.59 -1.04 1.39; C30 -3.45 1.88 2.50; H31 -4.02 2.81 2.66; H32 -4.17 1.15 2.08; H33 -3.08 1.49 3.46; C34 -2.30 2.16 1.53; O35 -1.68 0.89 1.10; C36 -1.32 3.08 2.12; H37 -1.77 3.98 2.54; C38 0.04 2.99 2.26; C39 0.80 4.04 3.01; H40 1.65 4.41 2.41; H41 0.16 4.90 3.25; H42 1.20 3.62 3.95; O43 0.79 1.92 1.83; Al(s) 1.40 -0.73 -0.45; Al(s) -1.26 -1.77 -0.31; Al(s) -0.62 1.06 -0.52; Sc(s) 1.01 -3.64 -0.28; Al(s) -2.96 3.17 -0.27; Sc(s) -3.34 0.28 -0.32; Sc(s) 2.07 2.05 -0.07; H(l) 5.79 -1.96 3.02; H(l) -4.53 -3.78 2.22; H(l) -2.82 -6.29 2.73"}, "run_times": ["a search for a fragment's layers with the learned potential PET-MAD (252 atoms): 11,792 s on 16 vCPUs (AMD EPYC).", "anneals by molecular dynamics, and relaxations with a learned potential, and not DFT (154 atoms): 126 s on one shared H100.", "relaxations with a learned potential, and not DFT, 2 runs (154 to 197 atoms): 3 s each on one shared H100.", "rev-vdW-DF2 relaxation of a slab in our DFT code, 10 runs (154 to 197 atoms): 178 to 2,893 s each on 16 vCPUs (AMD EPYC, Intel Xeon).", "rev-vdW-DF2 single point on a slab in our DFT code, with a search for lower electronic states, 8 runs (154 to 197 atoms): 64 to 633 s each on 16 vCPUs (AMD EPYC, Intel Xeon).", "a search for a fragment's poses with the learned potential PET-MAD (155 atoms): 2,924 s on 16 vCPUs (AMD EPYC).", "a search for a fragment's poses among spectators with the learned potential PET-MAD (197 atoms): 3,237 s on 16 vCPUs (AMD EPYC).", "r²SCAN+rVV10 single point on a slab in our DFT code, with a search for lower electronic states, 4 runs (154 to 197 atoms): 156 to 510 s each on 16 vCPUs (AMD EPYC, Intel Xeon).", "optB88-vdW single point on a slab in our DFT code, with a search for lower electronic states, 4 runs (154 to 197 atoms): 83 to 168 s each on 16 vCPUs (AMD EPYC, Intel Xeon).", "RPBE single point on a slab in our DFT code, with a search for lower electronic states, 4 runs (154 to 197 atoms): 46 to 83 s each on 16 vCPUs (AMD EPYC, Intel Xeon).", "rev-vdW-DF2 force constants of an adsorbate by finite differences in our DFT code, 8 runs (197 atoms): 1,068 to 2,393 s each on 16 vCPUs (AMD EPYC, Intel Xeon).", "rev-vdW-DF2 relaxation with a molecule's height held in our DFT code, with the learned potential PET-MAD choosing the steps (197 atoms): 535 s on 16 vCPUs (Intel Xeon)."]}